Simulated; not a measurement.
{"formula": "CsCdF3", "space_group": "Pm-3m", "property": "Seebeck coefficient against doping and temperature", "of": {"carriers": "electrons"}, "method": {"name": "Boltzmann equation at a constant relaxation time, on HSE06's bands with spin–orbit coupling, as our own script fitted them to its levels and r²SCAN's", "program": "The DFT code and BoltzTraP2 26.3.1", "known_error": "In our only tests with gaps over 1 eV in r²SCAN, on three oxides and TiCoSb, whose gaps reach 2.2 eV, it fell short of all 14 measured coefficients, typically by a third."}, "notes": ["BoltzTraP2 interpolated the bands from 153 k-points that symmetry leaves distinct, and misses further points near the edges by about 1 meV.", "Each mass is that of one parabolic band with as many electrons and the same conductivity or Seebeck coefficient.", "While one sign of carrier conducts, the coefficient depends on how the relaxation time changes with energy, and not on its length. The second set of values has scattering in proportion to the density of states, which in doped crystals missed measurements by more, nearly always falling short, and sometimes had the wrong sign.", "The highest power factor is sought among the dopings of 10¹⁷ to 10²¹ per cm³ that give the coefficient the carriers' own sign, and leave the Fermi level within 0.5 eV of the gap.", "Doping only moves the Fermi level in the static crystal's bands, which is crude at 10²¹ per cm³. Phonon drag and polarons are left out, and whether the crystal can be so doped or so heated isn't calculated.", "The remaining notes are on the crystal's structure and ground state.", "The gap of a halide in r²SCAN is typically 25 to 35% too narrow, by our tests."], "caution": "Some of these results are doubtful; see the notes after them.", "values": {"net_doping_per_cm3": [1e+18, 1e+19, 1e+20, 1e+21], "seebeck_coefficient_microvolt_per_K": {"300 K": [-382, -194, -58, null], "600 K": [-472, -277, -108, null], "900 K": [-525, -329, -148, null]}, "seebeck_coefficient_with_scattering_by_density_of_states_microvolt_per_K": {"300 K": [-334, -153, -38, null], "600 K": [-425, -232, -76, null], "900 K": [-477, -282, -109, null]}, "conductivity_over_relaxation_time_1e18_per_ohm_m_s": {"300 K": [0.066, 0.66, 6.4, null], "600 K": [0.065, 0.65, 6.3, null], "900 K": [0.064, 0.64, 6.2, null]}, "fermi_level_above_the_conduction_band_bottom_eV": {"300 K": [-0.05, 0.02, 0.18, null], "600 K": [-0.15, -0.03, 0.17, null], "900 K": [-0.28, -0.09, 0.15, null]}, "conductivity_mass_in_electron_masses": {"300 K": [0.43, 0.43, 0.44, null], "600 K": [0.43, 0.43, 0.45, null], "900 K": [0.44, 0.44, 0.45, null]}, "seebeck_mass_in_electron_masses": {"300 K": [0.42, 0.42, 0.43, null], "600 K": [0.42, 0.42, 0.43, null], "900 K": [0.43, 0.43, 0.43, null]}, "highest_power_factor_over_relaxation_time_1e10_W_per_m_K2_s": {"300 K": 2.7, "600 K": 7.6, "900 K": 14}, "doping_at_that_power_factor_per_cm3": {"300 K": 3e+19, "600 K": 7e+19, "900 K": 1e+20}, "seebeck_coefficient_at_that_power_factor_microvolt_per_K": {"300 K": -129, "600 K": -132, "900 K": -133}, "gap_of_these_bands_eV": 5.41}, "structure": {"cell": {"a": 4.476}, "sites": [["Cs", "1a", 0, 0, 0], ["Cd", "1b", 0.5, 0.5, 0.5], ["F", "3c", 0, 0.5, 0.5]], "relaxed_in": "r²SCAN", "starting_structure": "a calculated one from the Materials Project"}, "ground_state": {"method": "r²SCAN", "program": "dft", "energy_above_hull_meV_per_atom": 0, "magnetic_order": "none"}, "notes_on_the_results": {"notes": ["The bands are r²SCAN's, corrected by a fit to HSE06's own levels at 56 k-points. Near the edges the fit misses a point that is left out of it by about 1 meV, on average.", "The bands have a gap of 5.41 eV, against a gap of 4.14 eV in r²SCAN with spin–orbit coupling.", "Within 0.3 eV of their bottom, the conduction bands have minima at Γ (one valley).", "A null Seebeck coefficient at one doping is where the Fermi level would lie over 0.5 eV beyond the gap, which wasn't calculated."]}, "run_times": {"this_property": ["r²SCAN+SOC single point with band energies, 3 runs (5 atoms, 5×5×5 k-mesh): from 8 s (bands at 8 k-points) to 24 s (bands at 77 k-points) on 4 vCPUs, summing to 46 s.", "r²SCAN+SOC single point with band energies (5 atoms, 5×5×5 k-mesh, bands at 88 k-points): 8 s on 16 vCPUs (AMD EPYC).", "Gaussian-process model of a hybrid's correction to the bands, 3 runs: 2 s each on 4 vCPUs (AMD EPYC), summing to 6 s.", "HSE06+SOC single point with band energies, 2 runs (5 atoms, 54 k-points, light settings): 17 s (bands at 20 k-points) and 19 s (bands at 28 k-points) on 16 vCPUs (AMD EPYC).", "BoltzTraP2, band interpolation and Boltzmann transport (5 atoms, 5 bands, 153 irreducible k-points): 6 s on 4 vCPUs (AMD EPYC).", "BoltzTraP2, band interpolation and search for valleys (5 atoms, 5 bands, 153 irreducible k-points): 3 s on 4 vCPUs (AMD EPYC).", "Together these used 16 vCPU-minutes."]}}